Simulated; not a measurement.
{"formula": "BaMgZn2Al", "space_group": "I4mm", "property": "electric field gradients and quadrupole couplings", "method": {"name": "r²SCAN", "program": "dft", "known_error": "In our tests on 74 crystals, 83 quadrupole couplings of various elements lay typically 10% from the measured ones, and within 25% four times in five, though small ones can be far off."}, "notes": ["The gradients are for atoms at rest. Vzz is the tensor's principal value of largest size. A coupling is the size of eQVzz/h, for the isotope's tabulated quadrupole moment Q (Stone, IAEA, INDC(NDS)-0833, 2021)."], "caution": "Some of these results are doubtful; see the notes after them.", "values": {"sites": {"Ba": {"Vzz_1e21_V_per_m2": 1.27, "asymmetry": 0.0, "isotope": "137Ba", "quadrupole_coupling_size_MHz": 7.24, "highest_NQR_line_MHz": 3.62}, "Mg": {"Vzz_1e21_V_per_m2": -0.31, "asymmetry": 0.0, "isotope": "25Mg", "quadrupole_coupling_size_MHz": 1.5, "highest_NQR_line_MHz": 0.45}, "Zn": {"Vzz_1e21_V_per_m2": 3.34, "asymmetry": 0.41, "isotope": "67Zn", "quadrupole_coupling_size_MHz": 9.86, "highest_NQR_line_MHz": 2.87}, "Al": {"Vzz_1e21_V_per_m2": 1.29, "asymmetry": 0.0, "Vzz_axis": "along c", "isotope": "27Al", "quadrupole_coupling_size_MHz": 4.56, "highest_NQR_line_MHz": 1.37}}}, "structure": {"cell": {"a": 4.721, "c": 11.054}, "sites": [["Ba", "2a", 0, 0, 0], ["Mg", "2a", 0, 0, 0.3704], ["Zn", "4b", 0, 0.5, 0.2377], ["Al", "2a", 0, 0, 0.6362]], "relaxed_in": "r²SCAN", "starting_structure": "a calculated one from the Open Quantum Materials Database"}, "ground_state": {"method": "r²SCAN", "program": "dft", "energy_above_hull_meV_per_atom": 96, "magnetic_order": "none"}, "notes_on_the_results": {"notes": ["By Löwdin's projections, Al's p orbital along the axis of Vzz holds 1.00 electrons, and the two across it 1.06 each on average. These counts move charge from anions to cations, so they compare only between sites with like neighbours, and to about 0.03 electron. In our tests an imbalance of under 0.2 electron followed the gradient poorly.", "At Ba, Mg and Zn, a coarser mesh of k-points may change the gradient by up to a quarter, or by 0.04 × 10²¹ V/m² where it is small."]}, "run_times": {"this_property": ["r²SCAN single point with electric field gradients, 2 runs (5 atoms): 34 s (1,600 k-points) and 59 s (3,200 k-points) on 4 vCPUs (Intel Xeon).", "r²SCAN single point (5 atoms, 864 k-points): 28 s on 4 vCPUs (Intel Xeon).", "Together these used 8.1 vCPU-minutes."]}}